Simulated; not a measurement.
{"formula": "Ga2S3", "space_group": "Cmc2_1", "property": "orbital make-up of the electronic states", "method": {"name": "r²SCAN+rVV10, with Löwdin's projections of the states", "program": "our DFT code", "known_error": "In our tests on 61 crystals, our DFT code and VASP agreed within 0.05 eV on a centre and 1 point on a share nine times in ten, but another choice of orbitals often changes a share by 10 to 60% of itself, and typically moves a centre by 0.1 eV, or by 0.3 for an early metal's d and 0.7 for a metal's p."}, "notes": ["Our DFT code projects the states on free atoms' orbitals, made orthogonal by Löwdin's method, and our own script averages over energy, so counts and shares are approximate.", "A shell's centre is the mean energy of the middle 80% of its filled states, over all its element's atoms, and its marks are the means around their 10% and 90% points. Its count includes its share of the bonds, so a formally empty shell has one too.", "Energies are from the valence-band top, and states are counted down to −17 eV. A shell may have gaps between its marks, so its centre is a mean and needn't be a level. Weight in a distant band can pull a mark far out, and the centre too.", "The shares of the highest filled and the lowest empty state are means over any states that are degenerate with them. Those within 0.3 eV can differ, since a flatter band nearby can outweigh that state.", "The rest of the states lies in shells that aren't named, such as most elements' outer s, or in no orbital, as between the atoms.", "The remaining notes are on the crystal's structure and ground state.", "The gap in r²SCAN+rVV10 is typically 20 to 30% too narrow, by our tests."], "caution": "The crystal's structure or ground state is in some doubt; see the notes after the results.", "structure": {"cell": {"a": 3.632, "b": 18.583, "c": 5.93}, "sites": [["Ga", "4a", 0, 0.1191, 0], ["Ga", "4a", 0, 0.3314, 0.0551], ["S", "4a", 0, 0.1081, 0.3742], ["S", "4a", 0, 0.2259, 0.8], ["S", "4a", 0, 0.4327, 0.3348]], "relaxed_in": "r²SCAN+rVV10", "starting_structure": "a calculated one from the Alexandria database"}, "values": {"filled_shells": {"Ga 4s": {"electrons_per_atom": 0.9, "centre_eV": -7.0, "lower_mark_eV": -13.4, "upper_mark_eV": -3.6}, "Ga 4p": {"electrons_per_atom": 1.7, "centre_eV": null, "lower_mark_eV": null, "upper_mark_eV": -1.5}, "S 3p": {"electrons_per_atom": 4.5, "centre_eV": -2.31, "lower_mark_eV": -5.6, "upper_mark_eV": -0.5}}, "shares_within_0.3_eV_of_the_valence_band_top_percent": {"S 3p": 96, "Ga 4p": 2, "the rest": 2}, "shares_within_0.3_eV_of_the_conduction_band_bottom_percent": {"Ga 4s": 43, "S 3p": 36, "Ga 4p": 13, "the rest": 9}, "shares_of_the_highest_filled_state_percent": {"S 3p": 96, "Ga 4p": 2, "the rest": 2}, "shares_of_the_lowest_empty_state_percent": {"Ga 4s": 42, "S 3p": 35, "Ga 4p": 17, "the rest": 7}}, "ground_state": {"method": "r²SCAN+rVV10", "program": "our DFT code", "energy_above_hull_meV_per_atom": 65, "magnetic_order": "none"}, "notes_on_the_results": {"notes": ["Part of Ga 4p lies far down, among the s bands, which pull its lower mark down to −13.1 eV, and can pull its centre too, which comes out at −6.01 eV, so neither is given as a value.", "The remaining notes are on the crystal's structure and ground state.", "The crystal lies 65 meV per atom above another structure of this formula, a measured one (COD 8101056) in space group Cc."]}, "run_times": {"this_property": ["Our DFT code, r²SCAN+rVV10 single point with density of states (10 atoms, 245 k-points, 2,560-point k-mesh for the density of states): 41 s on 16 vCPUs (AMD EPYC)."]}}